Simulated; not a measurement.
{"formula": "ScAuGe", "space_group": "P6_3mc", "property": "core-level binding energy in X-ray photoemission", "of": {"line": "Ge 3d5/2"}, "method": {"name": "HSE06 without the valence electrons' spin–orbit coupling, with a core electron lifted to the Fermi level on one atom in a supercell of 48 atoms, and the valence electrons relaxed (ΔSCF)", "program": "dft", "known_error": "In our tests without moments, this calculation in HSE06 put 15 measured lines of elements past Ti too low by 0.4 to 2.8 eV, so only differences between one element's crystals should be set against measurements."}, "notes": ["The energies are the calculation's own, with no measured line to set their scale. In the supercell, the DFT code's search for a lower state of the electrons was off. Satellites, vibrations and surfaces are left out."], "values": {"binding_energy_from_the_fermi_level_eV": 29.47, "counted_from": "the Fermi level"}, "structure": {"cell": {"a": 4.324, "c": 6.914}, "sites": [["Sc", "2a", 0, 0, 0], ["Au", "2b", "1/3", "2/3", 0.1949], ["Ge", "2b", "1/3", "2/3", 0.7979]], "relaxed_in": "r²SCAN", "starting_structure": "a measured one from the Crystallography Open Database"}, "ground_state": {"method": "r²SCAN", "program": "dft", "energy_above_hull_meV_per_atom": 0, "magnetic_order": "none"}, "notes_on_the_results": {"notes": ["The same calculation in plain r²SCAN gives 30.14 eV. Part of that difference is the core's own, and alike in all of the element's crystals."]}, "run_times": {"this_property": ["HSE06 single point (6 atoms, 384 k-points): 45 s on 16 vCPUs (AMD EPYC).", "HSE06 ΔSCF core-level binding energy from a ground state and a spin-polarised core-hole run (48 atoms, 48 k-points): 52 min on 32 vCPUs (Intel Xeon).", "r²SCAN single point (6 atoms, 384 k-points): 6 s on 4 vCPUs (AMD EPYC).", "r²SCAN ΔSCF core-level binding energy from a ground state and a spin-polarised core-hole run (48 atoms, 48 k-points): 5.2 min on 16 vCPUs (AMD EPYC).", "Together these used 30 vCPU-hours."]}}